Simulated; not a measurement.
{"formula": "Ag3NbS4", "space_group": "P-43m", "property": "point defect", "of": {"defect": "Ni on Nb's site"}, "method": {"name": "r²SCAN+rVV10 supercell at one k-point, searched from several starting structures in PBEsol, corrected for its size, and set against HSE06's band edges", "program": "VASP 6.6.1, with our DFT code for the band edges and the permittivity, and pydefect 0.10.1 for the correction", "known_error": "Twenty-nine levels of Ti to Cu, nearly all in tetrahedral semiconductors, were 0.2 eV from measured ones on average, but both in gaps of over 3.5 eV were 0.8 too high; formation energies were 0.5 eV off for Schottky and Frenkel pairs, nearly all in halides, and a like calculation of neutral oxygen vacancies was 0.8 eV off."}, "notes": ["Charges from +1 to −4 were calculated, in a supercell of 48 atoms whose images lie 10.4 Å apart. There, at one mean-value k-point, away from Γ, VASP relaxed 32 defect structures with PBEsol, and then, with r²SCAN+rVV10, the best at each charge that the defect held. A relaxation stops, often at its first step in the second functional, once it is predicted to gain under 4 meV more in the first or 8 meV in the second, and that gain is counted. One that runs out of steps may have up to 50 meV left. The size correction (after Kumagai and Oba) uses a static permittivity of 5.2.", "The remaining notes are on the crystal's structure and ground state.", "r²SCAN+rVV10 puts Cu's and Ag's filled d levels too high, so such a compound's gap is typically 0.6 to 1.1 eV too narrow, and can close."], "caution": "Some of these results are doubtful; see the notes after them.", "structure": {"cell": {"a": 5.988}, "sites": [["Ag", "3c", 0, 0.5, 0.5], ["Nb", "1b", 0.5, 0.5, 0.5], ["S", "4e", 0.2741, 0.2741, 0.2741]], "relaxed_in": "r²SCAN+rVV10", "starting_structure": "a calculated one, made by putting other elements into a structure from the Materials Project or the Crystallography Open Database and relaxing it with the learned potential PET-OMat"}, "values": {"host_band_gap_eV": 2.56, "stable_charges": [1, 0, -1, -2], "further_charges_may_be_stable": true, "transition_levels": [{"charges": "+1/0", "above_valence_band_eV": 0.18, "below_conduction_band_eV": 2.38}, {"charges": "0/-1", "above_valence_band_eV": 1.02, "below_conduction_band_eV": 1.53}, {"charges": "-1/-2", "above_valence_band_eV": 1.91, "below_conduction_band_eV": 0.64}], "formation_energy_with_fermi_level_at_valence_band_top_eV": {"+1": 2.45, "0": 2.63, "-1": 3.65, "-2": 5.56, "-3": 8.17}, "formation_energy_with_fermi_level_in_mid_gap_eV": 2.37, "growth_for_these_energies": {"favours_the_defect": "most", "chemical_potentials_from_elements_at_0_K_eV": {"Ni": -1.22, "Nb": -3.7}, "in_equilibrium_with": ["the phases into which the crystal would decompose, in its place", "solid Ag₂S from the Materials Project", "solid AgNbS₃ (structure by analogy)", "solid AgS₂ (structure by analogy)", "solid NiS₂ from the Materials Project"]}, "unpaired_electrons": {"+1": 0, "0": null, "-1": 2, "-2": null}, "capture_of_a_carrier": {"charge_before": 0, "captures": "electron", "zero_phonon_line_eV": 1.54, "relaxation_energy_eV": 0.12, "mean_phonon_energy_meV": 35, "huang_rhys_factor": 3.6, "classical_barrier_to_nonradiative_capture_eV": 4.02, "emission_peak_if_radiative_eV": 1.41, "emission_width_at_300_K_eV": 0.2}}, "ground_state": {"method": "r²SCAN+rVV10", "program": "our DFT code", "energy_above_hull_meV_per_atom": 41, "magnetic_order": "none"}, "notes_on_the_results": {"notes": ["Aligned by the mean electrostatic potential, HSE06's valence-band top lies 0.41 eV below r²SCAN+rVV10's, and its conduction-band bottom 0.31 eV above r²SCAN+rVV10's, whose gap is 1.84 eV with the supercell's settings. Unless it is said below, a deep level stays put while those edges move, so its depth changes by that edge's shift.", "At a charge of −2, with three unpaired electrons and 51% of the atoms' spin on one Ni, it has 3 S at 2.22 Å, where Nb had 4 S at 2.34 Å (of which 1 S is now 3.98 Å away), and lies 0.5 Å off the site, and one S atom has moved 1.1 Å away from the defect's site. At a charge of −1, with two unpaired electrons and 60% of the atoms' spin on one Ni, it has 4 S at 2.23 to 2.29 Å, where Nb had 4 S at 2.34 Å. At a charge of 0, with one unpaired electron and 62% of the atoms' spin on one Ni, it has 4 S at 2.21 Å, where Nb had 4 S at 2.34 Å. At a charge of +1, it has 4 S at 2.20 Å, where Nb had 4 S at 2.34 Å.", "These energies put the crystal 41 meV per atom above its competing phases of other formulas, so it is taken as level with them, which narrows the chemical potentials' range or fixes them.", "At a charge of 0 the defect can capture an electron from the conduction-band bottom, which frees 1.54 eV. The atoms then move, by 1.6 amu^½ Å in mass-weighted distance, and give 0.12 eV to phonons, so the emission peaks at 1.41 eV. Of that relaxation, 0.03 eV is the correction for the cell's size, mostly for the ions' polarisation beyond it. The motion and its forces are only those within the cell. By the forces that set off that motion, the phonons' mean energy is 35 meV, and so the Huang–Rhys factor is 3.6. That makes the band 0.15 eV wide at half its height in the cold, and 0.20 eV at 300 K. The two states' parabolas cross 4.0 eV up, which is the classical barrier to capture without light. Any error in HSE06's gap passes into these energies. Stiff modes rule the phonons' mean energy, so the Huang–Rhys factor is a lower bound. This isn't the light of a transition within Ni's own d or f shells, which wasn't calculated. In our tests in GaN, this method's emission peaks were 0.15 to 0.9 eV too low.", "Where Ni has a partly filled d or f shell, its levels are less sure, since r²SCAN misplaces such a shell. The spin isn't settled, since with three unpaired electrons the charge of 0 lies only about 0.12 eV higher than with one; and with one unpaired electron the charge of −2 lies only about 0.05 eV higher than with three. At a charge of −4 a state with three unpaired electrons lay lowest in PBEsol, but had some of its charge in a band. So the one that was kept, with one unpaired electron, may be an excited state, and that charge more stable than it seems.", "With the Fermi level at the valence-band top, the formation energy is 12.01 eV at a charge of −4. By these runs that charge is never stable, and in a larger cell the defect may not keep it.", "The size correction reaches 2.6 eV, so the energy at a charge of −3 is less sure. The level (+1/0) lies inside r²SCAN's own valence band, and would leave the gap if it moved with that edge to HSE06's. Only the nearest neighbours are listed, so longer bonds may be left out. HSE06 often makes so wide a gap too narrow, by a few tenths of an eV or, in the widest, by over 2 eV, so levels may lie further from one edge or both than is given, and one just inside the true gap may be missed. The edges' error also passes into the formation energies of charged states, and of those with a shallow or localised carrier."]}, "run_times": {"this_property": ["Our DFT code, r²SCAN single point, 2 runs (8 atoms): 8 s (54 k-points) and 12 s (256 k-points) on 4 vCPUs (AMD EPYC).", "Our DFT code, r²SCAN single point with band energies, 2 runs (8 atoms, 54 k-points): 11 s (bands at 19 k-points) and 13 s (bands at 13 k-points) on 4 vCPUs (AMD EPYC).", "Our DFT code, HSE06 single point with band energies (8 atoms, 54 k-points, bands at 2 k-points): 43 s on 16 vCPUs (AMD EPYC).", "Our DFT code, r²SCAN single point with band energies (8 atoms, 5×5×5 k-mesh, bands at 4 k-points): 6 s on 4 vCPUs (Intel Xeon).", "Our DFT code, r²SCAN DFPT Γ-point phonons, permittivity and Born charges with their ground state (8 atoms, 5×5×5 k-mesh, further k-points of its own for the field's response): 26 s on 16 vCPUs (AMD EPYC).", "pydefect, finite-size charge corrections, 40 runs: 2 to 4 s each on 4 vCPUs, summing to 1.7 min.", "Its runs, timed or not, include those on the perfect crystal, and any on an element, but not those behind its hull of competing phases."]}}